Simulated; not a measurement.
{"formula": "Sr4PaNp3N8", "space_group": "R-3m", "property": "relaxed structure and formation energy", "method": {"name": "r²SCAN", "program": "dft", "known_error": "On compounds of Pa to Cm in our tests, with or without rVV10, it missed over 50 measured formation enthalpies by 0.07 to 0.08 eV per atom and 147 volumes by 2.2% on average."}, "notes": ["A learned potential took the relaxation's first steps, and DFT finished it. No distortion of lower symmetry was looked for, except any that an order of spins or orbitals brings, so the crystal may be unstable against one.", "The values with spin–orbit coupling rest on a further run, with no atom moved and the spins started along c. All the others leave it out. With Pa to Cm we haven't tested the coupling's effect on the formation energy against measurement, and it can differ much between functionals and between programs.", "The hull is built from a list of measured and predicted phases of these elements, in the same method. Most of those were relaxed by a learned potential and then loosely by DFT, which in a few left the potential's cell as it was.", "In our tests the cohesive energies of Th to Cm missed by up to 1 eV per atom.", "The states at the Fermi level are averaged over about 0.1 eV.", "A label such as Sr1 counts that element's sites, in the structure's order.", "Our list of phases has no other structure of this formula, so none was compared.", "Few compounds of Pa have been made, so a missing competing phase is likelier than usual.", "A partly filled 5f shell has several states in r²SCAN, and a calculation can end in one that is up to 0.1 eV per atom above the lowest, with another gap and another ranking of the magnetic orders. In our tests, r²SCAN's volumes for metals with moments on uranium, plutonium or americium ran from 6% too small to 15% too large.", "The moments on neptunium are the spins alone, without the orbital moment, which opposes the spin and is usually as large or larger. The real moments on neptunium, and their order, may be quite different, and in many such metals they vanish.", "Protactinium and neptunium have no stable isotopes, so this crystal is radioactive.", "DFT can miss strong correlation in the 5f bands of protactinium and neptunium, so the real states at the Fermi level may be quite different.", "r²SCAN can give a metal moments that are too large, or that the real one lacks, and can choose the wrong order."], "structure": {"cell": {"a": 7.174, "c": 18.037}, "sites": [["Sr", "3a", 0, 0, 0], ["Sr", "9e", 0.5, 0, 0], ["Pa", "3b", 0, 0, 0.5], ["Np", "9d", 0.5, 0, 0.5], ["N", "6c", 0, 0, 0.2327], ["N", "18h", 0.1619, 0.8381, 0.5686]], "relaxed_in": "r²SCAN", "before_relaxation": {"source": "a calculated one from the Alexandria database", "space_group": "R-3m", "cell": {"a": 7.163, "c": 17.904}, "sites": [["Sr", "3a", 0, 0, 0], ["Sr", "9e", 0.5, 0, 0], ["Pa", "3b", 0, 0, 0.5], ["Np", "9d", 0.5, 0, 0.5], ["N", "6c", 0, 0, 0.2309], ["N", "18h", 0.1657, 0.8343, 0.5648]]}}, "values": {"formation_energy_eV_per_atom": -1.443, "energy_above_hull_meV_per_atom": 5, "cohesive_energy_eV_per_atom": 5.5, "band_gap_eV": 0.0, "states_at_fermi_level_per_eV_per_atom": 0.24, "unenhanced_sommerfeld_coefficient_mJ_per_K2_per_mol_of_atoms": 0.57, "density_g_per_cm3": 8.7, "volume_Å3_per_atom": 16.75, "magnetic_order": "ferromagnetic", "kind_of_order_is_decided_in_this_method": true, "net_moment_μB_per_formula_unit": 10.0, "formation_energy_with_spin_orbit_eV_per_atom": -1.447, "band_gap_with_spin_orbit_eV": 0.0, "states_at_fermi_level_with_spin_orbit_per_eV_per_atom": 0.32, "dimensions_of_bonding": 3, "is_polar": false, "nearest_neighbours_Å": {"Pa–N": 2.36, "Np–N": 2.39, "Sr–N": 2.7}, "neighbours": {"Sr1": "6 N at 2.77 Å [SrN₆ octahedron, angles 84 to 96°]", "Sr2": "6 N (4 at 2.70 and 2 at 2.75 Å) [SrN₆ octahedron, angles 80 to 100°]", "Pa": "6 N at 2.36 Å and 6 Np at 3.59 Å [PaN₆ octahedron, angles 85 to 95°]", "Np": "6 N (2 at 2.39 and 4 at 2.44 Å), 4 Np at 3.59 Å and 2 Pa at 3.59 Å [NpN₆ octahedron, angles 82 to 98°]", "N1": "3 Np at 2.39 Å and 3 Sr at 2.75 Å", "N2": "1 Pa at 2.36 Å, 2 Np at 2.44 Å and 3 Sr (2 at 2.70 and 1 at 2.77 Å)"}, "shortest_distances_of_other_pairs_Å": {"Sr–Sr": 3.59, "Sr–Pa": 3.65, "Sr–Np": 3.65}, "lowest_mixture_of_other_formulas": [{"formula": "SrNpN2", "space_group": "R-3m", "share_of_atoms": 0.5, "formation_energy_eV_per_atom": -1.385, "structure_is_from": "OQMD"}, {"formula": "Sr2PaN3", "space_group": "Fddd", "share_of_atoms": 0.375, "formation_energy_eV_per_atom": -1.497, "structure_is_from": "Alexandria"}, {"formula": "NpN", "space_group": "Fm-3m", "share_of_atoms": 0.125, "formation_energy_eV_per_atom": -1.555, "structure_is_from": "the Materials Project"}], "energy_above_that_mixture_meV_per_atom": 5}, "notes_on_the_results": {"notes": ["Through its 6 N, Sr1 shares edges with 6 Sr and 6 Np, and corners with 6 Pa. Through its 6 N, Sr2 shares edges with 6 Sr, 2 Pa and 4 Np, and corners with 6 Np. Through its 6 N, Pa shares edges with 6 Sr and 6 Np, and corners with 6 Sr. Through its 6 N, Np shares edges with 6 Sr, 2 Pa and 4 Np, and corners with 6 Sr.", "The formation energy is relative to fcc Sr (ferromagnetic in r²SCAN, unlike the real metal; the moments lower that metal by about 8 meV per Sr atom), tetragonal Pa, α-Np and N₂ molecules."]}, "run_times": {"relaxation_and_ground_state": ["The learned potential PET-OMat, first guess at the structure, which DFT may not use (16 atoms): 10 s on 4 vCPUs (AMD EPYC).", "r²SCAN single point, 4 runs (16 atoms): from 26 s (5×5×5 k-mesh, light settings) to 89 s (50 k-points, spin-polarised) on 4 vCPUs, summing to 4.4 min.", "r²SCAN single point, 10 runs (spin-polarised): from 16 s (16 atoms, 256 k-points, light settings) to 8.4 min (32 atoms, 64 k-points, light settings) on 16 vCPUs, summing to 30 min.", "r²SCAN relaxation (16 atoms, 196 k-points, spin-polarised, 7 steps): 2.7 min on 16 vCPUs (Intel Xeon).", "r²SCAN single point with band energies, 2 runs (16 atoms, 1,024 k-points, spin-polarised): 2.3 min (bands at 3 k-points) and 3.5 min (bands at 101 k-points) on 16 vCPUs (Intel Xeon).", "r²SCAN single point with density of states (16 atoms, 4×4×4 k-mesh, 8×8×8 k-mesh for the density of states, spin-polarised): 30 s on 16 vCPUs (Intel Xeon).", "r²SCAN+SOC single point with density of states (16 atoms, 4×4×4 k-mesh, 8×8×8 k-mesh for the density of states): 8.8 min on 16 vCPUs (AMD EPYC).", "Together these used 13 vCPU-hours."]}}